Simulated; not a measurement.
{"formula": "Ba4Cu3Ge20", "space_group": "Pm-3n", "property": "sound speeds, the Debye temperature, and rough estimates of the thermal conductivity", "method": {"name": "Christoffel's equation for sound, starting from the crystal as relaxed in revPBE+D3", "program": "dft", "run_in": "revPBE+D3", "by_quantity": ["Debye temperature, longitudinal speed of sound, transverse speed of sound: revPBE+D3, from the elastic constants"], "in_general": "The elastic constants, from strained cells in the ground state's own method, give the speeds and the Debye temperature. Cahill's model gives the conductivity of a glass, and Slack's formula a rough one for the crystal, with no scattering calculated and the anharmonicity guessed from Poisson's ratio. In our test on 51 measured crystals, with r²SCAN's elastic constants, Slack's was typically off by a factor of 2.6, either way. The ground state's own program gives the stresses. Our own scripts fit the elastic constants to them, and apply the published formulas."}, "caution": "Some of these results are doubtful; see the notes after them.", "values": {"longitudinal_sound_speed_of_a_polycrystal_in_km/s": 4.07, "shear_sound_speed_of_a_polycrystal_in_km/s": 2.15, "Debye_mean_of_the_sound_speeds_in_km/s": 2.39, "highest_sound_speed_in_any_direction_in_km/s": 4.27, "lowest_sound_speed_in_any_direction_in_km/s": 1.8, "acoustic_impedance_of_a_polycrystal_in_MRayl": 24.7, "Debye_temperature_from_the_elastic_constants_in_K": 253, "least_lattice_thermal_conductivity_at_300_K_by_Cahill's_model_in_W/(m_K)": 0.56, "lattice_thermal_conductivity_at_300_K_by_Slack's_formula_in_W/(m_K)": null}, "structure": {"cell": {"a": 10.632}, "sites": [["Ba", "2a", 0, 0, 0], ["Ba", "6c", 0.25, 0, 0.5], ["Cu", "6d", 0.25, 0.5, 0], ["Ge", "16i", 0.183, 0.183, 0.183], ["Ge", "24k", 0, 0.1191, 0.3174]], "relaxed_in": "revPBE+D3", "starting_structure": "a measured one from the Crystallography Open Database"}, "notes_on_the_results": {"notes": ["Sound, from the elastic constants by the DFT code's revPBE+D3: in a polycrystal 4.07 km/s lengthwise and 2.15 in shear, from a bulk modulus of 63.1 GPa, a shear modulus of 28.0 GPa and a density of 6.06 g/cm³. Its acoustic impedance is 24.7 MRayl.", "The three waves' speeds in km/s are 3.84, 2.42 and 2.42 along a. Over all directions they range from 1.80 to 4.27.", "Debye temperature: 253 K, from a mean speed of 2.39 km/s, which is over the single crystal's directions and weights the slowest waves most.", "Cahill's model gives 0.56 W/(m K) at 300 K for the conductivity that its lattice would have as a glass, which is roughly the least that it could have.", "In revPBE+D3 it is a metal, whose electrons carry and scatter heat, so Slack's estimate is left out.", "A strain moves atoms by up to 0.10 Å, so a constant may depend on the strain's size."]}, "run_times": {"this_calculation": ["revPBE+D3 relaxation in a fixed cell for the elastic constants, 3 runs (54 atoms, 7×7×7 k-mesh): from 3.2 min (2 steps) to 50 min (7 steps) on 16 vCPUs, summing to 91 min.", "revPBE+D3 single point for the elastic constants (54 atoms, 7×7×7 k-mesh): 2.5 min on 16 vCPUs (Intel Xeon).", "Together these used 25 vCPU-hours."]}}